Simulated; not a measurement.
{"formula": "In2GaAlS6", "space_group": "C2/c", "property": "effective masses", "method": {"name": "r²SCAN without spin–orbit coupling or phonons, as the bare bands' conductivity masses, averaged over each edge's carriers at 300 K", "program": "The DFT code and BoltzTraP2 26.3.1", "known_error": "In our tests against HSE06 with spin–orbit coupling, r²SCAN's mean masses were 8% off for the electrons of 12 semiconductors and 13% off for the holes of nine, which were mostly too light."}, "notes": ["A carrier's mass is the harmonic mean over directions.", "The distance to the next band is the least at one k-point, among the states within 0.1 eV of the edge.", "The remaining notes are on the crystal's structure and ground state.", "The gap in r²SCAN is typically 20 to 30% too narrow, by our tests."], "structure": {"cell": {"a": 11.557, "b": 15.7, "c": 5.907, "beta": 120.49}, "sites": [["In", "8f", 0.1293, 0.0845, 0.0802], ["Ga", "4e", 0, 0.3202, 0.25], ["Al", "4e", 0, 0.6745, 0.25], ["S", "8f", 0.1105, 0.4083, 0.6078], ["S", "8f", 0.1298, 0.0774, 0.6438], ["S", "8f", 0.131, 0.2515, 0.1239]], "relaxed_in": "r²SCAN", "starting_structure": "a calculated one from the Alexandria database"}, "values": {"electron_mass_mₑ": 0.47, "electron_masses_by_direction_mₑ": {"at 20° from [10−1]": 0.4, "at 20° from [101]": 0.46, "along b": 0.56}, "electron_density_of_states_mass_mₑ": 0.57, "effective_density_of_conduction_states_at_300_K_per_cm3": 1.1e+19, "conduction_bottom_at": "Γ", "distance_to_the_next_conduction_band_eV": 0.0, "hole_mass_mₑ": 2.1, "hole_masses_by_direction_mₑ": {"along b": 1.4, "at 13° from the normal to the bc plane": 2.1, "at 13° from c": 4.8}, "hole_density_of_states_mass_mₑ": 3.1, "effective_density_of_valence_states_at_300_K_per_cm3": 1.4e+20, "valence_top_at": "Γ", "distance_to_the_next_valence_band_eV": 0.0}, "ground_state": {"method": "r²SCAN", "program": "dft", "energy_above_hull_meV_per_atom": 56, "magnetic_order": "none"}, "run_times": {"this_property": ["r²SCAN single point with band energies, 6 runs (20 atoms, 24 k-points): from 13 s (bands at 46 k-points) to 57 s (bands at 261 k-points) on 16 vCPUs, summing to 3.4 min.", "BoltzTraP2, band interpolation and Boltzmann transport (20 atoms, 6 bands, 701 irreducible k-points): 17 s on 4 vCPUs (AMD EPYC).", "Together these used 55 vCPU-minutes."]}}